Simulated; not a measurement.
{"formula": "BaSm2Se4", "space_group": "Pnma", "property": "infrared spectrum", "method": {"name": "r²SCAN+rVV10, from the harmonic vibrations at Γ and the Born charges, with the response to a field in r²SCAN", "program": "our DFT code", "known_error": "In our tests of r²SCAN on 200 measured infrared and Raman lines of 41 crystals, half of the frequencies were within 1.6% and nine in ten within 7%, soft ones worst, but no intensity was compared with a measurement; none of those tests used our PAW files with 4f in the core."}, "notes": ["By symmetry, the optical modes are 14Ag + 7B1g + 14B2g + 7B3g, seen in Raman spectra alone; 13B1u + 6B2u + 13B3u, seen in infrared spectra alone; and 7Au, seen in neither.", "Only a few kinds of bond are examined in naming a mode's motion, so it may also stretch others.", "The lines are at their harmonic, transverse frequencies. Stability away from Γ wasn't calculated. Intensities are areas, averaged over directions and for a mole of the formula as it's written. A relative one has the largest as 100, and is null where symmetry forbids the line. Brackets give the direction of the field that is absorbed. Only the main shares of the kinetic energy are given.", "The remaining notes are on the crystal's structure and ground state.", "Sm is calculated as trivalent, with its 4f electrons held in the core, so their moment and levels are left out. Its PAW file is pslibrary's, regenerated with an added f projector that was set by agreement with VASP.", "Sm's empty 4f level may really lie below the conduction band, and narrow the gap.", "The gap in r²SCAN+rVV10 is typically 20 to 30% too narrow, by our tests."], "caution": "The crystal's structure or ground state is in some doubt; see the notes after the results.", "structure": {"cell": {"a": 12.771, "b": 4.26, "c": 15.315}, "sites": [["Ba", "4c", 0.2438, 0.25, 0.1624], ["Sm", "4c", 0.0722, 0.25, 0.3927], ["Sm", "4c", 0.0772, 0.25, 0.8984], ["Se", "4c", 0.0823, 0.25, 0.5801], ["Se", "4c", 0.2905, 0.25, 0.8292], ["Se", "4c", 0.3687, 0.25, 0.5237], ["Se", "4c", 0.4804, 0.25, 0.2826]], "relaxed_in": "r²SCAN+rVV10", "starting_structure": "a calculated one from the Materials Project"}, "values": {"infrared_active_lines": 32, "strongest_line_cm-1": 131, "its_intensity_km_per_mol": 483, "total_intensity_km_per_mol": 1892, "highest_polar_longitudinal_frequency_cm-1": 219, "lines": [{"frequency_cm-1": 31, "symmetry": "Ag", "relative_intensity": null, "raman_active": true, "kinetic_energy": "Sm 47%, Se 39%"}, {"frequency_cm-1": 37, "symmetry": "B3u (∥ a)", "relative_intensity": 0, "raman_active": false, "kinetic_energy": "Sm 52%, Se 43%"}, {"frequency_cm-1": 40, "symmetry": "Au", "relative_intensity": null, "raman_active": false, "kinetic_energy": "Sm 55%, Se 39%"}, {"frequency_cm-1": 43, "symmetry": "B1u (∥ c)", "relative_intensity": 0, "raman_active": false, "kinetic_energy": "Sm 45%, Se 37%, Ba 18%"}, {"frequency_cm-1": 44, "symmetry": "B3u (∥ a)", "relative_intensity": 0, "raman_active": false, "kinetic_energy": "Se 39%, Sm 31%, Ba 30%"}, {"frequency_cm-1": 46, "symmetry": "B1g", "relative_intensity": null, "raman_active": true, "kinetic_energy": "Sm 47%, Se 32%, Ba 21%"}, {"frequency_cm-1": 46, "symmetry": "Au", "relative_intensity": null, "raman_active": false, "kinetic_energy": "Sm 65%, Se 33%"}, {"frequency_cm-1": 50, "symmetry": "B2g", "relative_intensity": null, "raman_active": true, "kinetic_energy": "Sm 48%, Ba 27%, Se 25%"}, {"frequency_cm-1": 51, "symmetry": "B2u (∥ b)", "relative_intensity": 0, "raman_active": false, "kinetic_energy": "Sm 68%, Se 31%"}, {"frequency_cm-1": 56, "symmetry": "B3g", "relative_intensity": null, "raman_active": true, "kinetic_energy": "Sm 66%, Se 28%"}, {"frequency_cm-1": 57, "symmetry": "B3g", "relative_intensity": null, "raman_active": true, "kinetic_energy": "Sm 58%, Se 30%"}, {"frequency_cm-1": 59, "symmetry": "B1u (∥ c)", "relative_intensity": 0, "raman_active": false, "kinetic_energy": "Sm 47%, Se 30%, Ba 23%"}, {"frequency_cm-1": 60, "symmetry": "B1g", "relative_intensity": null, "raman_active": true, "kinetic_energy": "Sm 63%, Se 30%"}, {"frequency_cm-1": 61, "symmetry": "Ag", "relative_intensity": null, "raman_active": true, "kinetic_energy": "Ba 55%, Se 27%, Sm 18%"}, {"frequency_cm-1": 65, "symmetry": "B2g", "relative_intensity": null, "raman_active": true, "kinetic_energy": "Sm 46%, Se 33%, Ba 21%"}, {"frequency_cm-1": 68, "symmetry": "Ag", "relative_intensity": null, "raman_active": true, "kinetic_energy": "Ba 40%, Sm 40%, Se 20%"}, {"frequency_cm-1": 70, "symmetry": "Au", "relative_intensity": null, "raman_active": false, "kinetic_energy": "Ba 82%"}, {"frequency_cm-1": 71, "symmetry": "B3g", "relative_intensity": null, "raman_active": true, "kinetic_energy": "Ba 72%, Sm 18%"}, {"frequency_cm-1": 72, "symmetry": "B2g", "relative_intensity": null, "raman_active": true, "kinetic_energy": "Se 60%, Ba 22%, Sm 17%"}, {"frequency_cm-1": 75, "symmetry": "B1g", "relative_intensity": null, "raman_active": true, "kinetic_energy": "Ba 63%, Sm 32%"}, {"frequency_cm-1": 76, "symmetry": "B1u (∥ c)", "relative_intensity": 2, "raman_active": false, "kinetic_energy": "Sm 53%, Se 40%"}, {"frequency_cm-1": 77, "symmetry": "B2u (∥ b)", "relative_intensity": 0, "raman_active": false, "kinetic_energy": "Ba 73%, Sm 25%"}, {"frequency_cm-1": 82, "symmetry": "B3u (∥ a)", "relative_intensity": 2, "raman_active": false, "kinetic_energy": "Sm 38%, Se 35%, Ba 27%"}, {"frequency_cm-1": 85, "symmetry": "Ag", "relative_intensity": null, "raman_active": true, "kinetic_energy": "Se 60%, Sm 28%"}, {"frequency_cm-1": 87, "symmetry": "B1u (∥ c)", "relative_intensity": 1, "raman_active": false, "kinetic_energy": "Se 95%"}, {"frequency_cm-1": 89, "symmetry": "B2g", "relative_intensity": null, "raman_active": true, "kinetic_energy": "Se 67%, Sm 27%"}, {"frequency_cm-1": 91, "symmetry": "B3u (∥ a)", "relative_intensity": 12, "raman_active": false, "kinetic_energy": "Se 82%, Sm 16%"}, {"frequency_cm-1": 95, "symmetry": "B3u (∥ a)", "relative_intensity": 10, "raman_active": false, "kinetic_energy": "Ba 61%, Sm 20%, Se 19%"}, {"frequency_cm-1": 95, "symmetry": "Ag", "relative_intensity": null, "raman_active": true, "kinetic_energy": "Sm 50%, Se 44%"}, {"frequency_cm-1": 98, "symmetry": "B2g", "relative_intensity": null, "raman_active": true, "kinetic_energy": "Ba 66%, Se 21%"}, {"frequency_cm-1": 99, "symmetry": "B1u (∥ c)", "relative_intensity": 10, "raman_active": false, "kinetic_energy": "Ba 72%, Se 18%"}, {"frequency_cm-1": 105, "symmetry": "B2g", "relative_intensity": null, "raman_active": true, "kinetic_energy": "Sm 42%, Ba 29%, Se 28%"}, {"frequency_cm-1": 109, "symmetry": "B1u (∥ c)", "relative_intensity": 3, "raman_active": false, "kinetic_energy": "Ba 49%, Se 31%, Sm 20%"}, {"frequency_cm-1": 109, "symmetry": "Ag", "relative_intensity": null, "raman_active": true, "kinetic_energy": "Se 51%, Ba 28%, Sm 22%"}, {"frequency_cm-1": 110, "symmetry": "B3u (∥ a)", "relative_intensity": 0, "raman_active": false, "kinetic_energy": "Ba 51%, Se 29%, Sm 19%"}, {"frequency_cm-1": 113, "symmetry": "Ag", "relative_intensity": null, "raman_active": true, "kinetic_energy": "Se 52%, Ba 27%, Sm 21%"}, {"frequency_cm-1": 114, "symmetry": "B2g", "relative_intensity": null, "raman_active": true, "kinetic_energy": "Sm 50%, Se 41%"}, {"frequency_cm-1": 124, "symmetry": "Au", "relative_intensity": null, "raman_active": false, "kinetic_energy": "Se 81%, Sm 19%", "motion": "stretches Sm–Se"}, {"frequency_cm-1": 124, "symmetry": "B2u (∥ b)", "relative_intensity": 6, "raman_active": false, "kinetic_energy": "Se 90%", "motion": "stretches Sm–Se"}, {"frequency_cm-1": 125, "symmetry": "B3u (∥ a)", "relative_intensity": 1, "raman_active": false, "kinetic_energy": "Se 76%, Sm 23%"}, {"frequency_cm-1": 127, "symmetry": "B1u (∥ c)", "relative_intensity": 38, "raman_active": false, "kinetic_energy": "Se 74%, Sm 23%"}, {"frequency_cm-1": 130, "symmetry": "Au", "relative_intensity": null, "raman_active": false, "kinetic_energy": "Se 74%, Sm 23%", "motion": "stretches Sm–Se"}, {"frequency_cm-1": 130, "symmetry": "B1g", "relative_intensity": null, "raman_active": true, "kinetic_energy": "Se 78%, Sm 22%", "motion": "stretches Sm–Se"}, {"frequency_cm-1": 131, "symmetry": "B2u (∥ b)", "relative_intensity": 100, "raman_active": false, "kinetic_energy": "Se 71%, Sm 22%", "motion": "stretches Sm–Se"}, {"frequency_cm-1": 131, "symmetry": "B3g", "relative_intensity": null, "raman_active": true, "kinetic_energy": "Se 90%", "motion": "stretches Sm–Se"}, {"frequency_cm-1": 131, "symmetry": "Ag", "relative_intensity": null, "raman_active": true, "kinetic_energy": "Se 77%, Sm 15%"}, {"frequency_cm-1": 133, "symmetry": "B2u (∥ b)", "relative_intensity": 39, "raman_active": false, "kinetic_energy": "Se 85%", "motion": "stretches Sm–Se"}, {"frequency_cm-1": 133, "symmetry": "B2g", "relative_intensity": null, "raman_active": true, "kinetic_energy": "Se 93%"}, {"frequency_cm-1": 134, "symmetry": "B3g", "relative_intensity": null, "raman_active": true, "kinetic_energy": "Se 77%, Sm 23%", "motion": "stretches Sm–Se"}, {"frequency_cm-1": 134, "symmetry": "B1g", "relative_intensity": null, "raman_active": true, "kinetic_energy": "Se 94%", "motion": "stretches Sm–Se"}, {"frequency_cm-1": 135, "symmetry": "B3u (∥ a)", "relative_intensity": 37, "raman_active": false, "kinetic_energy": "Se 71%, Sm 29%", "motion": "stretches Sm–Se"}, {"frequency_cm-1": 136, "symmetry": "Au", "relative_intensity": null, "raman_active": false, "kinetic_energy": "Se 84%", "motion": "stretches Sm–Se"}, {"frequency_cm-1": 137, "symmetry": "B1g", "relative_intensity": null, "raman_active": true, "kinetic_energy": "Se 85%", "motion": "stretches Sm–Se"}, {"frequency_cm-1": 137, "symmetry": "B3g", "relative_intensity": null, "raman_active": true, "kinetic_energy": "Se 85%", "motion": "stretches Sm–Se"}, {"frequency_cm-1": 139, "symmetry": "B1u (∥ c)", "relative_intensity": 6, "raman_active": false, "kinetic_energy": "Se 65%, Sm 35%", "motion": "stretches Sm–Se"}, {"frequency_cm-1": 139, "symmetry": "B2g", "relative_intensity": null, "raman_active": true, "kinetic_energy": "Se 79%, Sm 21%", "motion": "stretches Sm–Se"}, {"frequency_cm-1": 142, "symmetry": "Au", "relative_intensity": null, "raman_active": false, "kinetic_energy": "Se 79%, Sm 21%", "motion": "stretches Sm–Se"}, {"frequency_cm-1": 143, "symmetry": "Ag", "relative_intensity": null, "raman_active": true, "kinetic_energy": "Se 66%, Sm 34%", "motion": "stretches Sm–Se"}, {"frequency_cm-1": 143, "symmetry": "B2u (∥ b)", "relative_intensity": 0, "raman_active": false, "kinetic_energy": "Se 79%, Sm 20%", "motion": "stretches Sm–Se"}, {"frequency_cm-1": 143, "symmetry": "B3g", "relative_intensity": null, "raman_active": true, "kinetic_energy": "Se 81%, Sm 18%", "motion": "stretches Sm–Se"}, {"frequency_cm-1": 144, "symmetry": "B1g", "relative_intensity": null, "raman_active": true, "kinetic_energy": "Se 77%, Sm 22%", "motion": "stretches Sm–Se"}, {"frequency_cm-1": 144, "symmetry": "Ag", "relative_intensity": null, "raman_active": true, "kinetic_energy": "Se 63%, Sm 33%", "motion": "stretches Sm–Se"}, {"frequency_cm-1": 145, "symmetry": "B2g", "relative_intensity": null, "raman_active": true, "kinetic_energy": "Se 65%, Sm 29%"}, {"frequency_cm-1": 150, "symmetry": "B3u (∥ a)", "relative_intensity": 9, "raman_active": false, "kinetic_energy": "Se 69%, Sm 31%", "motion": "stretches Sm–Se"}, {"frequency_cm-1": 152, "symmetry": "B1u (∥ c)", "relative_intensity": 46, "raman_active": false, "kinetic_energy": "Se 66%, Sm 33%", "motion": "stretches Sm–Se"}, {"frequency_cm-1": 159, "symmetry": "Ag", "relative_intensity": null, "raman_active": true, "kinetic_energy": "Se 85%", "motion": "stretches Sm–Se"}, {"frequency_cm-1": 160, "symmetry": "B3u (∥ a)", "relative_intensity": 37, "raman_active": false, "kinetic_energy": "Se 80%, Sm 20%", "motion": "stretches Sm–Se"}, {"frequency_cm-1": 160, "symmetry": "B1u (∥ c)", "relative_intensity": 21, "raman_active": false, "kinetic_energy": "Se 70%, Sm 30%", "motion": "stretches Sm–Se"}, {"frequency_cm-1": 163, "symmetry": "B2g", "relative_intensity": null, "raman_active": true, "kinetic_energy": "Se 68%, Sm 31%", "motion": "stretches Sm–Se"}, {"frequency_cm-1": 166, "symmetry": "Ag", "relative_intensity": null, "raman_active": true, "kinetic_energy": "Se 79%, Sm 19%", "motion": "stretches Sm–Se"}, {"frequency_cm-1": 173, "symmetry": "B1u (∥ c)", "relative_intensity": 0, "raman_active": false, "kinetic_energy": "Se 88%", "motion": "stretches Sm–Se"}, {"frequency_cm-1": 175, "symmetry": "Ag", "relative_intensity": null, "raman_active": true, "kinetic_energy": "Se 58%, Sm 41%", "motion": "stretches Sm–Se"}, {"frequency_cm-1": 176, "symmetry": "B3u (∥ a)", "relative_intensity": 1, "raman_active": false, "kinetic_energy": "Se 61%, Sm 37%", "motion": "stretches Sm–Se"}, {"frequency_cm-1": 181, "symmetry": "B2g", "relative_intensity": null, "raman_active": true, "kinetic_energy": "Se 74%, Sm 23%", "motion": "stretches Sm–Se"}, {"frequency_cm-1": 182, "symmetry": "B1u (∥ c)", "relative_intensity": 0, "raman_active": false, "kinetic_energy": "Se 73%, Sm 25%", "motion": "stretches Sm–Se"}, {"frequency_cm-1": 189, "symmetry": "B2g", "relative_intensity": null, "raman_active": true, "kinetic_energy": "Se 72%, Sm 23%", "motion": "stretches Sm–Se"}, {"frequency_cm-1": 189, "symmetry": "B3u (∥ a)", "relative_intensity": 0, "raman_active": false, "kinetic_energy": "Se 93%", "motion": "stretches Sm–Se"}, {"frequency_cm-1": 201, "symmetry": "B3u (∥ a)", "relative_intensity": 0, "raman_active": false, "kinetic_energy": "Se 61%, Sm 37%", "motion": "stretches Sm–Se"}, {"frequency_cm-1": 202, "symmetry": "B1u (∥ c)", "relative_intensity": 7, "raman_active": false, "kinetic_energy": "Se 72%, Sm 27%", "motion": "stretches Sm–Se"}, {"frequency_cm-1": 203, "symmetry": "Ag", "relative_intensity": null, "raman_active": true, "kinetic_energy": "Se 80%, Sm 19%", "motion": "stretches Sm–Se"}, {"frequency_cm-1": 209, "symmetry": "B2g", "relative_intensity": null, "raman_active": true, "kinetic_energy": "Se 74%, Sm 22%", "motion": "stretches Sm–Se"}]}, "ground_state": {"method": "r²SCAN+rVV10", "program": "our DFT code", "energy_above_hull_meV_per_atom": 0, "magnetic_order_without_4f_moments": "none"}, "notes_on_the_results": {"notes": ["The Born charges, as means over directions and each element's atoms, are 2.73 for Ba, 4.00 for Sm and −2.68 for Se. A line's dipole needn't follow from the mean Born charges, since their principal values run from −3.65 to −1.88 for Se.", "The remaining notes are on the crystal's structure and ground state.", "Learned potentials relaxed some other structures of this formula and put them higher, and DFT didn't calculate them, so one may still be lower."]}, "run_times": {"this_property": ["Our DFT code, r²SCAN+rVV10 finite-difference Γ-point phonons with their ground state (28 atoms, 20 k-points): 11 min on 16 vCPUs (AMD EPYC).", "Our DFT code, r²SCAN DFPT permittivity and Born charges with their ground state (28 atoms, 20 k-points, 192-point k-mesh for the field's response in a reduced basis): 24 min on 16 vCPUs (Intel Xeon).", "Together these used 9.2 vCPU-hours."]}}